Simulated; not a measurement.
{"formula": "RaCaOsO6", "space_group": "P312", "property": "relaxed structure and formation energy", "method": {"name": "r²SCAN", "program": "dft", "known_error": "On oxides and halides in our tests, it missed measured formation enthalpies by 0.07 eV per atom and volumes by 1% on average."}, "notes": ["A learned potential took the relaxation's first steps, and DFT finished it. No distortion of lower symmetry was looked for, except any that an order of spins or orbitals brings, so the crystal may be unstable against one.", "The values with spin–orbit coupling rest on a further run, with no atom moved. All the others leave it out.", "The hull is built from a list of measured and predicted phases of these elements, in the same method. Most of those were relaxed by a learned potential and then loosely by DFT, which in a few left the potential's cell as it was.", "In our tests the cohesive energies of 22 transition metals missed by 0.4 eV per atom on average, and a compound carries its elements' errors in proportion.", "The formation energy is relative to bcc Ra, fcc Ca, hcp Os and O₂ molecules.", "Our list of phases has no other structure of this formula, so none was compared.", "Nearly all the compounds of Ra from which the hull is built are copies of like elements' compounds, so a missing competing phase is likelier than usual.", "Radium has no stable isotope, so this crystal is radioactive.", "The gap in r²SCAN is typically 20 to 30% too narrow, by our tests."], "structure": {"cell": {"a": 5.647, "c": 5.593}, "sites": [["Ra", "1a", 0, 0, 0], ["Ca", "1d", "1/3", "2/3", 0.5], ["Os", "1f", "2/3", "1/3", 0.5], ["O", "6l", 0.4094, 0.0572, 0.6914]], "relaxed_in": "r²SCAN", "before_relaxation": {"source": "a guess, made by putting other elements into another crystal's structure, with its cell estimated from like compounds, by learned potentials and a fit to DFT's volumes", "space_group": "P312", "cell": {"a": 5.653, "c": 5.507}, "sites": [["Ra", "1a", 0, 0, 0], ["Ca", "1d", "1/3", "2/3", 0.5], ["Os", "1f", "2/3", "1/3", 0.5], ["O", "6l", 0.4069, 0.0559, 0.6958]]}}, "values": {"formation_energy_eV_per_atom": -2.027, "energy_above_hull_meV_per_atom": 20, "cohesive_energy_eV_per_atom": 5.22, "band_gap_eV": 1.49, "gap_is_direct": true, "least_direct_gap_eV": 1.49, "density_g_per_cm3": 5.94, "volume_Å3_per_atom": 17.16, "magnetic_order": "none", "formation_energy_with_spin_orbit_eV_per_atom": -2.026, "band_gap_with_spin_orbit_eV": 1.4, "least_direct_gap_with_spin_orbit_eV": 1.4, "dimensions_of_bonding": 3, "is_polar": false, "nearest_neighbours_Å": {"Os–O": 1.85, "Ca–O": 2.29, "Ra–O": 2.77}, "neighbours": {"Ra": "6 O at 2.77 Å [RaO₆ octahedron, angles 85 to 103°]", "Ca": "6 O at 2.29 Å", "Os": "6 O at 1.85 Å [OsO₆ octahedron, angles 86 to 94°]", "O": "1 Os at 1.85 Å, 1 Ca at 2.29 Å and 1 Ra at 2.77 Å"}, "shortest_distances_of_other_pairs_Å": {"Ca–Os": 3.26}, "lowest_mixture_of_other_formulas": [{"formula": "Ca2OsO6", "space_group": "P4_2/mnm", "share_of_atoms": 0.5, "formation_energy_eV_per_atom": -2.058, "structure_is_from": "OQMD"}, {"formula": "Ra2OsO6", "space_group": "Fm-3m", "share_of_atoms": 0.5, "formation_energy_eV_per_atom": -2.037, "structure_is_by_analogy": true}], "energy_above_that_mixture_meV_per_atom": 20}, "notes_on_the_results": {"notes": ["Through its 6 O, Ra shares corners with 6 Ca and 6 Os. Through its 6 O, Ca shares edges with 3 Os, and corners with 6 Ra. Through its 6 O, Os shares edges with 3 Ca, and corners with 6 Ra.", "The relaxed crystal is itself among the listed phases, one built by analogy with a form of BaCaOsO₆.", "No moments survive from a start with parallel spins.", "The band gap is direct, at Γ."]}, "run_times": {"relaxation_and_ground_state": ["The learned potential PET-MAD, first guess at the structure, which DFT may not use (9 atoms): 14 s on 4 vCPUs (Intel Xeon).", "r²SCAN single point, 3 runs (9 atoms): from 10 s (4×4×4 k-mesh) to 31 s (80 k-points, spin-polarised) on 4 vCPUs (Intel Xeon), summing to 63 s.", "r²SCAN relaxation (9 atoms, 80 k-points, 6 steps): 41 s on 4 vCPUs (Intel Xeon).", "r²SCAN single point with band energies, 2 runs (9 atoms, 4×4×4 k-mesh): 9 s (bands at 3 k-points) and 26 s (bands at 65 k-points) on 4 vCPUs (Intel Xeon).", "r²SCAN+SOC single point with band energies (9 atoms, 4×4×4 k-mesh, bands at 7 k-points): 59 s on 4 vCPUs (Intel Xeon).", "Together these used 14 vCPU-minutes."]}}